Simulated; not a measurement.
{"formula": "TaMoTe4", "space_group": "Pm", "property": "relaxed structure and formation energy", "method": {"name": "r²SCAN+rVV10", "program": "dft", "known_error": "On layered crystals in our tests, it missed measured formation enthalpies by 0.08 eV per atom and volumes by 1.9% on average. Its competing phases and elements may have used any of our builds. Put on one zero, their energies agreed within 0.13 meV per atom in nine of ten, but about one magnetic run in fifty ended in another state."}, "notes": ["A learned potential took the relaxation's first steps, and DFT finished it. No distortion of lower symmetry was looked for, except any that an order of spins or orbitals brings, so the crystal may be unstable against one.", "The values with spin–orbit coupling rest on a further run, with no atom moved. All the others leave it out.", "The hull is built from a list of measured and predicted phases of these elements, in the same method. Most of those were relaxed by a learned potential and then loosely by DFT, which in a few left the potential's cell as it was.", "In our tests the cohesive energies of 22 transition metals missed by 0.4 eV per atom on average, and a compound carries its elements' errors in proportion.", "The states at the Fermi level are averaged over about 0.1 eV.", "A label such as Te1 counts that element's sites, in the structure's order.", "The formation energy is relative to bcc Ta, bcc Mo and trigonal Te.", "Our list of phases has no other structure of this formula, so none was compared."], "structure": {"cell": {"a": 6.289, "b": 3.629, "c": 7.189, "beta": 107.08}, "sites": [["Ta", "1a", 0, 0, 0], ["Mo", "1b", 0.4823, 0.5, 0], ["Te", "1a", 0.2396, 0, 0.7367], ["Te", "1a", 0.417, 0, 0.2635], ["Te", "1b", 0.7335, 0.5, 0.7432], ["Te", "1b", 0.9061, 0.5, 0.2583]], "relaxed_in": "r²SCAN+rVV10", "before_relaxation": {"source": "a guess, made by putting other elements into another crystal's structure, and relaxing or resizing it with learned potentials", "space_group": "Pm", "cell": {"a": 6.333, "b": 3.616, "c": 7.573, "beta": 106.16}, "sites": [["Ta", "1a", 0, 0, 0], ["Mo", "1b", 0.4945, 0.5, 0.0003], ["Te", "1a", 0.2514, 0, 0.753], ["Te", "1a", 0.4157, 0, 0.2477], ["Te", "1b", 0.7436, 0.5, 0.7518], ["Te", "1b", 0.9093, 0.5, 0.2491]]}}, "values": {"formation_energy_eV_per_atom": -0.345, "energy_above_hull_meV_per_atom": 22, "cohesive_energy_eV_per_atom": 4.4, "band_gap_eV": 0.0, "states_at_fermi_level_per_eV_per_atom": 0.5, "unenhanced_sommerfeld_coefficient_mJ_per_K2_per_mol_of_atoms": 1.18, "density_g_per_cm3": 8.34, "volume_Å3_per_atom": 26.14, "magnetic_order": "none", "formation_energy_with_spin_orbit_eV_per_atom": -0.34, "band_gap_with_spin_orbit_eV": 0.0, "states_at_fermi_level_with_spin_orbit_per_eV_per_atom": 0.55, "dimensions_of_bonding": 2, "is_polar": true, "nearest_neighbours_Å": {"Mo–Te": 2.74, "Ta–Te": 2.74}, "neighbours": {"Ta": "6 Te at 2.74 to 2.78 Å, 2 Mo at 3.53 Å and 2 Ta at 3.63 Å [TaTe₆ trigonal prism]", "Mo": "6 Te (4 at 2.74 and 2 at 2.76 Å) and 2 Ta at 3.53 Å [MoTe₆ trigonal prism]", "Te1": "2 Mo at 2.74 Å and 1 Ta at 2.74 Å", "Te2": "2 Mo at 2.74 Å and 1 Ta at 2.75 Å", "Te3": "1 Mo at 2.76 Å and 2 Ta at 2.77 Å", "Te4": "1 Mo at 2.76 Å and 2 Ta at 2.78 Å"}, "shortest_distances_of_other_pairs_Å": {"Mo–Mo": 3.63}, "lowest_mixture_of_other_formulas": [{"formula": "MoTe2", "space_group": "P6_3/mmc", "share_of_atoms": 0.5, "formation_energy_eV_per_atom": -0.306, "structure_is_from": "the Materials Project"}, {"formula": "TaTe2", "space_group": "C2/m", "share_of_atoms": 0.5, "formation_energy_eV_per_atom": -0.428, "structure_is_from": "the Materials Project"}], "energy_above_that_mixture_meV_per_atom": 22}, "notes_on_the_results": {"notes": ["Through its 6 Te, Ta shares edges with 2 Ta and 4 Mo. Through its 6 Te, Mo shares edges with 4 Ta and 2 Mo.", "The strongest bonds, judged by their lengths, form layers, and the shortest contact between those is Te–Te at 3.88 Å.", "No lower state came from starting with parallel or opposed spins. The first, coarse run had moments, which died in the relaxation."]}, "run_times": {"relaxation_and_ground_state": ["The learned potential PET-MAD, first guess at the structure, which DFT may not use (6 atoms): 10 s on 4 vCPUs (Intel Xeon).", "r²SCAN+rVV10 single point, 8 runs (6 atoms): from 12 s (60 k-points, spin-polarised) to 23 s (200 k-points, spin-polarised, light settings) on 4 vCPUs (AMD EPYC), summing to 2.2 min.", "r²SCAN+rVV10 single point, 4 runs (12 atoms, spin-polarised, light settings): from 13 s to 20 s (both of those: 120 k-points) on 16 vCPUs (AMD EPYC), summing to 64 s.", "r²SCAN+rVV10 relaxation, 3 runs (6 atoms): from 29 s (540 k-points, 6 steps) to 47 s (240 k-points, spin-polarised, 11 steps) on 16 vCPUs (AMD EPYC), summing to 2.0 min.", "r²SCAN+rVV10 single point with band energies (6 atoms, 280 k-points, bands at 382 k-points): 15 s on 16 vCPUs (AMD EPYC).", "r²SCAN+rVV10 single point with density of states (6 atoms, 128 k-points, 1,024-point k-mesh for the density of states): 12 s on 16 vCPUs (AMD EPYC).", "r²SCAN+rVV10+SOC single point with density of states (6 atoms, 128 k-points, 1,024-point k-mesh for the density of states): 40 s on 16 vCPUs (AMD EPYC).", "Together these used 77 vCPU-minutes."]}}